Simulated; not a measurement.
{"formula": "Cs2CaCdBr6", "space_group": "P-3m1", "property": "Bader charges", "method": {"name": "r²SCAN+rVV10, with Bader's analysis of the density", "program": "our DFT code", "known_error": "In our tests on over 100 crystals, our DFT code's and VASP's mean charges of an element differed by 0.01 e in the median, and by about 0.3 e at most, in perchlorates, where our DFT code's match a calculation with all the electrons."}, "notes": ["A Bader charge is not an oxidation state: in a salt it's usually smaller, and in an alloy it also counts how the atoms share the space.", "Our own script averages the atoms' charges, and gives any maximum of the density on a bond between two like atoms of a non-metal or metalloid to those atoms.", "The remaining notes are on the crystal's structure and ground state.", "The gap of a halide in r²SCAN+rVV10 is typically 25 to 35% too narrow, by our tests."], "values": {"mean_charges_e": {"Cs": 0.87, "Ca": 1.53, "Cd": 1.04, "Br": -0.72}, "mean_basin_volumes_Å3": {"Cs": 40.3, "Ca": 13.1, "Cd": 16.7, "Br": 39.4}}, "structure": {"cell": {"a": 7.689, "c": 6.783}, "sites": [["Cs", "2d", "1/3", "2/3", 0.2634], ["Ca", "1a", 0, 0, 0], ["Cd", "1b", 0, 0, 0.5], ["Br", "6i", 0.169, 0.831, 0.7413]], "relaxed_in": "r²SCAN+rVV10", "starting_structure": "a calculated one from the Alexandria database"}, "ground_state": {"method": "r²SCAN+rVV10", "program": "our DFT code", "energy_above_hull_meV_per_atom": 9, "magnetic_order": "none"}, "run_times": {"this_property": ["Our DFT code, r²SCAN+rVV10 single point with Bader charges (10 atoms, 150 k-points): 27 s on 4 vCPUs (Intel Xeon)."]}}